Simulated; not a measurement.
{"formula": "AgReCl4", "space_group": "P-1", "property": "band gap", "method": {"name": "HSE06, without phonons or spin–orbit coupling", "program": "dft", "known_error": "In our one test on a magnet of a 4d or 5d metal HSE06's gap was about 2 eV wider than the measured one, and in 44 magnetic insulators of 3d metals it missed by 0.7 eV on average."}, "notes": ["HSE06's band edges were sought on its k-mesh, at points where the ground state's bands lie at or near their edges, and where its own levels pointed to a narrower gap. So a place that symmetry doesn't fix is usually taken from those bands, and is only rough.", "Spin–orbit coupling, which is left out, may change this gap.", "An atomic sphere holds only a third to three quarters of a 4d or 5d ion's spin.", "Coordinates of k are in the reciprocal axes of the conventional cell.", "The remaining notes are on the crystal's structure and ground state.", "The magnetic orders were compared without spin–orbit coupling, which is strong on Re, and can change which is lowest.", "r²SCAN+rVV10 can choose the wrong magnetic order, or give one to a crystal that really has none."], "caution": "The crystal's structure or ground state is in some doubt; see the notes after the results.", "structure": {"cell": {"a": 6.961, "b": 7.783, "c": 6.545, "alpha": 65, "beta": 76.05, "gamma": 61.81}, "sites": [["Ag", "2i", 0.218, 0.0246, 0.6325], ["Re", "2i", 0.3365, 0.5113, 0.4914], ["Cl", "2i", 0.2005, 0.8072, 0.174], ["Cl", "2i", 0.1034, 0.7197, 0.7011], ["Cl", "2i", 0.4022, 0.3126, 0.2763], ["Cl", "2i", 0.314, 0.2297, 0.8034]], "relaxed_in": "r²SCAN+rVV10", "starting_structure": "a calculated one from the Alexandria database"}, "values": {"band_gap_eV": 2.4, "gap_type": "indirect", "valence_top_at": "zone-boundary point k = (0.5, 0.5, 0.5)", "conduction_bottom_at": "near k = (0.29, 0.62, 0.07)", "least_direct_gap_eV": 2.56, "least_direct_gap_at": "zone-boundary point k = (0.5, 0, 0.5)", "band_gap_with_spin_orbit_eV": null, "sizes_of_the_largest_moments_within_atomic_spheres_μB": {"Re": 0.76}}, "ground_state": {"method": "r²SCAN+rVV10", "program": "dft", "energy_above_hull_meV_per_atom": 38, "band_gap_eV": 1.29, "band_gap_with_spin_orbit_eV": 1.24, "magnetic_order": "antiferromagnetic"}, "notes_on_the_results": {"notes": ["HSE06 with spin–orbit coupling isn't set up here for magnets. The change that the coupling makes in r²SCAN+rVV10 would leave a gap of 2.35 eV, but what it does to this partly filled shell there needn't hold in HSE06.", "The remaining notes are on the crystal's structure and ground state.", "The crystal's relaxation moved far from the starting structure."]}, "run_times": {"this_property": ["HSE06 single point with band energies (12 atoms, 36 k-points, bands at 9 k-points, spin-polarised): 30 s on 16 vCPUs (AMD EPYC)."]}}